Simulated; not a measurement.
{"formula": "CrMnInC", "space_group": "P-3m1", "property": "plasma frequency and Fermi velocity", "method": {"name": "r²SCAN", "program": "The DFT code and BoltzTraP2 26.3.1", "known_error": "In our tests on 28 metals, its plasma frequencies missed the measured ones by 13% in the median and were mostly too high, most of all in the magnets Fe and FeSn, at 1.7 and 2.6 times the measured."}, "notes": ["BoltzTraP2 interpolated the bands from 654 irreducible k-points. The sums over the Fermi surface are at 300 K, without spin–orbit coupling. The plasma frequency is Drude's, unscreened. All electrons are taken to have one mean free path λ, which isn't calculated. Correlations that make electrons heavier are left out.", "These are the figures of the magnetic order that is given, and can change much with that order.", "The remaining notes are on the crystal's structure and ground state.", "r²SCAN puts the magnetic metals Cr, Fe and Co too low in energy beside many of their compounds, so one that has been made can seem unstable, most of all where that element is among its competing phases.", "r²SCAN can give a metal moments that are too large, or that the real one lacks, and can choose the wrong order."], "values": {"plasma_frequency_eV": 3.1, "rms_fermi_velocity_1e5_m_per_s": 3.97, "resistivity_times_mean_free_path_1e-16_ohm_m2": 24.8, "lowest_plasma_frequency_eV": 1.05, "highest_plasma_frequency_eV": 3.72, "resistivity_times_mean_free_path_along_best_axis_1e-16_ohm_m2": 17.1, "resistivity_times_mean_free_path_along_worst_axis_1e-16_ohm_m2": 229}, "structure": {"cell": {"a": 3.058, "c": 13.204}, "sites": [["Cr", "2d", "1/3", "2/3", 0.0751], ["Mn", "2d", "1/3", "2/3", 0.4259], ["In", "2d", "1/3", "2/3", 0.7475], ["C", "1a", 0, 0, 0], ["C", "1b", 0, 0, 0.5]], "relaxed_in": "r²SCAN", "starting_structure": "a calculated one from the Open Quantum Materials Database"}, "ground_state": {"method": "r²SCAN", "program": "dft", "energy_above_hull_meV_per_atom": 12, "magnetic_order": "antiferromagnetic"}, "notes_on_the_results": {"notes": ["The plasma frequency is 3.72 eV in the ab plane and 1.05 along c, with a root mean square of 3.10. On their own k-mesh, these sums have 0.31 states per eV and atom at the Fermi level.", "The resistivity times λ is 17.1 × 10⁻¹⁶ Ω m² in the ab plane and 229 along c, with a harmonic mean of 24.8."]}, "run_times": {"this_property": ["r²SCAN single point with band energies, 8 runs (16 atoms, 512 k-points, spin-polarised): from 11 s (bands at 48 k-points) to 2.1 min (bands at 334 k-points) on 16 vCPUs, summing to 6.9 min.", "BoltzTraP2, band interpolation and Boltzmann transport, 4 runs (16 atoms, 20 bands): from 9 s (96 irreducible k-points) to 15 s (654 irreducible k-points) on 4 vCPUs (Intel Xeon), summing to 48 s.", "Together these used 1.9 vCPU-hours."]}}